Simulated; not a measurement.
{"formula": "CH8N4O4S", "space_group": "P-1", "property": "electric field gradients and quadrupole couplings", "method": {"name": "r²SCAN+rVV10", "program": "dft", "known_error": "In our tests on 74 crystals, 83 quadrupole couplings of various elements lay typically 10% from the measured ones, and within 25% four times in five, though small ones can be far off."}, "notes": ["The gradients are for atoms at rest. Vzz is the tensor's principal value of largest size. A coupling is the size of eQVzz/h, for the isotope's tabulated quadrupole moment Q (Stone, IAEA, INDC(NDS)-0833, 2021). A site's number counts its element's sites in the structure's order.", "Our tests had no ²H, and no ¹⁴N in a molecule. Where water or a CH₃, NH₃ or NH₄ group turns, a measured coupling is an average, and can be far smaller.", "The remaining notes are on the crystal's structure and ground state.", "In a crystal of molecules, the gap in r²SCAN+rVV10 was typically 35 to 45% narrower than by G₀W₀ in our tests."], "structure": {"cell": {"a": 5.87, "b": 7.38, "c": 7.606, "alpha": 106.92, "beta": 103.09, "gamma": 94.4}, "sites": [["C", "2i", 0.1722, 0.41, 0.2511], ["H", "2i", 0.0868, 0.7511, 0.689], ["H", "2i", 0.0997, 0.6454, 0.1681], ["H", "2i", 0.1425, 0.5283, 0.7131], ["H", "2i", 0.1655, 0.0355, 0.2389], ["H", "2i", 0.2751, 0.1904, 0.4689], ["H", "2i", 0.3883, 0.5963, 0.1902], ["H", "2i", 0.4238, 0.2665, 0.1572], ["H", "2i", 0.4641, 0.0849, 0.3457], ["O", "2i", 0.0585, 0.1485, 0.8692], ["O", "2i", 0.2638, 0.2988, 0.6918], ["O", "2i", 0.2569, 0.9603, 0.6473], ["O", "2i", 0.4881, 0.1962, 0.9434], ["N", "2i", 0.0304, 0.6268, 0.7101], ["N", "2i", 0.2205, 0.5581, 0.194], ["N", "2i", 0.3048, 0.1417, 0.3328], ["N", "2i", 0.35, 0.3028, 0.2727], ["S", "2i", 0.2669, 0.1503, 0.7904]], "relaxed_in": "r²SCAN+rVV10", "starting_structure": "a calculated one from the Materials Project"}, "values": {"sites": {"C": {"Vzz_1e21_V_per_m2": 2.64, "asymmetry": 0.31}, "H1": {"Vzz_1e21_V_per_m2": 3.12, "asymmetry": 0.21, "isotope": "2H", "quadrupole_coupling_size_MHz": 0.215, "highest_NQR_line_MHz": 0.173}, "H2": {"Vzz_1e21_V_per_m2": 3.14, "asymmetry": 0.18, "isotope": "2H", "quadrupole_coupling_size_MHz": 0.217, "highest_NQR_line_MHz": 0.173}, "H3": {"Vzz_1e21_V_per_m2": 3.12, "asymmetry": 0.2, "isotope": "2H", "quadrupole_coupling_size_MHz": 0.215, "highest_NQR_line_MHz": 0.172}, "H4": {"Vzz_1e21_V_per_m2": 2.15, "asymmetry": 0.07, "isotope": "2H", "quadrupole_coupling_size_MHz": 0.149, "highest_NQR_line_MHz": 0.114}, "H5": {"Vzz_1e21_V_per_m2": 2.1, "asymmetry": 0.1, "isotope": "2H", "quadrupole_coupling_size_MHz": 0.145, "highest_NQR_line_MHz": 0.112}, "H6": {"Vzz_1e21_V_per_m2": 3.38, "asymmetry": 0.18, "isotope": "2H", "quadrupole_coupling_size_MHz": 0.233, "highest_NQR_line_MHz": 0.186}, "H7": {"Vzz_1e21_V_per_m2": 2.36, "asymmetry": 0.28, "isotope": "2H", "quadrupole_coupling_size_MHz": 0.163, "highest_NQR_line_MHz": 0.134}, "H8": {"Vzz_1e21_V_per_m2": 2.16, "asymmetry": 0.1, "isotope": "2H", "quadrupole_coupling_size_MHz": 0.149, "highest_NQR_line_MHz": 0.116}, "O1": {"Vzz_1e21_V_per_m2": 13.1, "asymmetry": 0.11, "isotope": "17O", "quadrupole_coupling_size_MHz": 8.11, "highest_NQR_line_MHz": 2.43}, "O2": {"Vzz_1e21_V_per_m2": 13.3, "asymmetry": 0.14, "isotope": "17O", "quadrupole_coupling_size_MHz": 8.23, "highest_NQR_line_MHz": 2.46}, "O3": {"Vzz_1e21_V_per_m2": 13.1, "asymmetry": 0.17, "isotope": "17O", "quadrupole_coupling_size_MHz": 8.1, "highest_NQR_line_MHz": 2.42}, "O4": {"Vzz_1e21_V_per_m2": 12.9, "asymmetry": 0.17, "isotope": "17O", "quadrupole_coupling_size_MHz": 7.99, "highest_NQR_line_MHz": 2.38}, "N1": {"Vzz_1e21_V_per_m2": -7.16, "asymmetry": 0.45, "Vzz_axis": "at 88° to the line to its nearest atom, an H", "isotope": "14N", "quadrupole_coupling_size_MHz": 3.54, "highest_NQR_line_MHz": 3.05}, "N2": {"Vzz_1e21_V_per_m2": -7.4, "asymmetry": 0.45, "Vzz_axis": "at 87° to the line to its nearest atom, an H", "isotope": "14N", "quadrupole_coupling_size_MHz": 3.66, "highest_NQR_line_MHz": 3.15}, "N3": {"Vzz_1e21_V_per_m2": 7.58, "asymmetry": 0.04, "Vzz_axis": "towards a neighbouring N", "isotope": "14N", "quadrupole_coupling_size_MHz": 3.75, "highest_NQR_line_MHz": 2.85}, "N4": {"Vzz_1e21_V_per_m2": -12.1, "asymmetry": 0.79, "Vzz_axis": "at 67° to the line to its nearest atom, an H", "isotope": "14N", "quadrupole_coupling_size_MHz": 5.97, "highest_NQR_line_MHz": 5.65}, "S": {"Vzz_1e21_V_per_m2": -1.04, "asymmetry": 0.79, "isotope": "33S", "quadrupole_coupling_size_MHz": 1.74, "highest_NQR_line_MHz": 0.955}}}, "ground_state": {"method": "r²SCAN+rVV10", "program": "dft", "energy_above_hull_meV_per_atom": 97, "magnetic_order": "none"}, "notes_on_the_results": {"notes": ["By Löwdin's projections, N2's p orbital along the axis of Vzz holds 1.65 electrons, and the two across it 1.29 each on average; N3's p orbital along the axis of Vzz holds 1.09 electrons, and the two across it 1.45 each on average; N4's p orbital along the axis of Vzz holds 1.70 electrons, and the two across it 1.14 each on average. These counts move charge from anions to cations, so they compare only between sites with like neighbours, and to about 0.03 electron. In our tests such counts followed large changes of a gradient, but not always those of about 10%."]}, "run_times": {"this_property": ["r²SCAN+rVV10 single point with electric field gradients (36 atoms, 140 k-points): 21 s on 16 vCPUs (Intel Xeon).", "r²SCAN+rVV10 single point (36 atoms, 140 k-points): 24 s on 16 vCPUs (Intel Xeon).", "Together these used 12 vCPU-minutes."]}}